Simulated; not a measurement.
{"formula": "CaRu2Sb3", "space_group": "Cmcm", "property": "Mössbauer parameters", "of": {"nucleus": "121Sb"}, "method": {"name": "r²SCAN", "program": "dft", "known_error": "In our tests its isomer shifts missed 16 measured ones by 0.5 mm/s on average, and its quadrupole couplings missed 83 measured ones of various elements, three of them Sb's, by 10% in the median."}, "notes": ["The parameters are for atoms at rest. Velocities are for the γ ray of 37.13 keV. The coupling is eQVzz, for the ground level's tabulated quadrupole moment Q of −543 mb (Stone, IAEA, INDC(NDS)-0833, 2021). A site's number counts its element's sites in the structure's order.", "The isomer shift is against InSb, from the density at the nucleus by a straight line that is fitted to the measured shifts of 16 sites. In our tests that line put InSb itself at +0.47 mm/s, and not at zero. How well it ranks similar crystals hasn't been tested.", "Spin–orbit coupling is left out, which can move the gradients at and beside Sb. In our tests it moved some heavy elements' by next to nothing, and Bi's in Bi₂Se₃ by over half."], "structure": {"cell": {"a": 4.438, "b": 13.203, "c": 8.842}, "sites": [["Ca", "4c", 0, 0.1873, 0.25], ["Ru", "4a", 0, 0, 0], ["Ru", "4c", 0, 0.4834, 0.25], ["Sb", "4c", 0, 0.8789, 0.25], ["Sb", "8f", 0, 0.3784, 0.5203]], "relaxed_in": "r²SCAN", "starting_structure": "a calculated one from the Alexandria database"}, "values": {"sites": {"Sb1": {"isomer_shift_mm_per_s": -0.54, "quadrupole_coupling_mm_per_s": 11.73, "Vzz_1e21_V_per_m2": -26.7, "asymmetry": 0.79, "Vzz_axis": "along b"}, "Sb2": {"isomer_shift_mm_per_s": 0.16, "quadrupole_coupling_mm_per_s": -4.38, "Vzz_1e21_V_per_m2": 10.0, "asymmetry": 0.67, "Vzz_axis": "at 57° to its shortest bond (to Ru)"}}, "mean_isomer_shift_mm_per_s": -0.07}, "ground_state": {"method": "r²SCAN", "program": "dft", "energy_above_hull_meV_per_atom": 111, "magnetic_order": "none"}, "notes_on_the_results": {"notes": ["By Löwdin's projections, Sb1's valence shell holds 1.63 s and 3.22 p electrons, of which the p orbital along the axis of Vzz holds 1.28 electrons, and the two across it 0.97 each on average; Sb2's valence shell holds 1.60 s and 3.44 p electrons, of which the p orbital along the axis of Vzz holds 1.08 electrons, and the two across it 1.18 each on average. These counts move charge from anions to cations, so they compare only between sites with like neighbours, and to about 0.03 electron. In our tests such counts followed large changes of a gradient, but not always those of about 10%. In a few test crystals an s electron was worth about −19 mm/s of shift, and a p electron +1."]}, "run_times": {"this_property": ["r²SCAN single point with electric field gradients, 2 runs (12 atoms): 12 s (400 k-points) and 18 s (750 k-points) on 16 vCPUs (AMD EPYC).", "r²SCAN single point (12 atoms, 400 k-points): 18 s on 16 vCPUs (AMD EPYC).", "Together these used 13 vCPU-minutes."]}}